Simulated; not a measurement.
{"formula": "Sb(N3)3", "space_group": "P-1", "property": "Bader charges", "method": {"name": "r²SCAN+rVV10, with Bader's analysis of the density", "program": "our DFT code", "known_error": "In our tests on over 100 crystals, our DFT code's and VASP's mean charges of an element differed by 0.01 e in the median, and by about 0.3 e at most, in perchlorates, where our DFT code's match a calculation with all the electrons."}, "notes": ["Sites are numbered by element in the order of the structure's list, and are given only where an element's atoms differ by 0.05 e or more.", "A Bader charge is not an oxidation state: in a salt it's usually smaller, and in an alloy it also counts how the atoms share the space.", "Our own script averages the atoms' charges, and gives any maximum of the density on a bond between two like atoms of a non-metal or metalloid to those atoms.", "The values leave out spin–orbit coupling.", "The remaining notes are on the crystal's structure and ground state.", "r²SCAN makes azides too stable beside N₂. So an azide can seem stable though the real one would release energy by giving off N₂.", "In a crystal of molecules, the gap in r²SCAN+rVV10 was typically 35 to 45% narrower than by G₀W₀ in our tests."], "values": {"mean_charges_e": {"Sb": 1.87, "N": -0.21}, "charges_of_unlike_sites_e": {"N1": -0.52, "N2": -0.5, "N3": -0.19, "N4": 0.07, "N5": 0.06, "N6": -0.19, "N7": -0.19, "N8": -0.51, "N9": 0.08}, "mean_basin_volumes_Å3": {"Sb": 19.6, "N": 13.4}}, "structure": {"cell": {"a": 6.537, "b": 6.851, "c": 6.912, "alpha": 83.31, "beta": 66.86, "gamma": 83.92}, "sites": [["Sb", "2i", 0.1714, 0.4487, 0.187], ["N", "2i", 0.1195, 0.3912, 0.845], ["N", "2i", 0.1309, 0.6526, 0.4235], ["N", "2i", 0.1947, 0.8176, 0.3612], ["N", "2i", 0.2, 0.9128, 0.8061], ["N", "2i", 0.2558, 0.9715, 0.3065], ["N", "2i", 0.269, 0.3383, 0.6846], ["N", "2i", 0.2837, 0.7919, 0.8822], ["N", "2i", 0.3774, 0.6615, 0.959], ["N", "2i", 0.4094, 0.288, 0.5366]], "relaxed_in": "r²SCAN+rVV10", "starting_structure": "a measured one from the Crystallography Open Database"}, "ground_state": {"method": "r²SCAN+rVV10", "program": "our DFT code", "energy_above_hull_meV_per_atom": 613, "magnetic_order": "none"}, "run_times": {"this_property": ["Our DFT code, r²SCAN+rVV10 single point with Bader charges (20 atoms, 150 k-points): 19 s on 16 vCPUs (AMD EPYC)."]}}